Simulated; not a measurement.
{"formula": "RbPdNp2S4", "space_group": "Cmcm", "property": "electric field gradients and quadrupole couplings", "method": {"name": "r²SCAN", "program": "dft", "known_error": "In our tests on 74 crystals, none a known magnet or with a U, 83 quadrupole couplings lay typically 10% from the measured ones, but small ones can be far off, and in four salts with nearly degenerate d orbitals Fe's Mössbauer splittings were mostly 1.6 to 3 times too large."}, "notes": ["The gradients are for atoms at rest. Vzz is the tensor's principal value of largest size. A coupling is the size of eQVzz/h, for the isotope's tabulated quadrupole moment Q (Stone, IAEA, INDC(NDS)-0833, 2021). A site's number counts its element's sites in the structure's order.", "Spin–orbit coupling is left out, which can move the gradients at and beside Np. In our tests it moved some heavy elements' by next to nothing, and Bi's in Bi₂Se₃ by over half.", "The gradients are those of the magnetic state, whose order, uneven filling of the orbitals or slight distortion can give a site a gradient or an asymmetry that the structure's symmetry forbids. Where it makes a site's atoms differ, the largest is given. An NQR line leaves out the hyperfine field of that order, which would split it.", "The remaining notes are on the crystal's structure and ground state.", "A partly filled 5f shell has several states in r²SCAN, and a calculation can end in one that is up to 0.1 eV per atom above the lowest, with another gap and another ranking of the magnetic orders. In our tests, r²SCAN's volumes for metals with moments on uranium, plutonium or americium ran from 6% too small to 15% too large.", "The ground state's moments on neptunium are the spins alone, without the orbital moments that spin–orbit coupling brings. The real moments on neptunium, and their order, may be quite different, and in many such metals they vanish.", "DFT can miss strong correlation in the 5f bands of neptunium, so the real states at the Fermi level may be quite different.", "r²SCAN can give a metal moments that are too large, or that the real one lacks, and can choose the wrong order."], "caution": "Some of these results are doubtful; see the notes after them.", "structure": {"cell": {"a": 4.11, "b": 13.84, "c": 13.898}, "sites": [["Rb", "4c", 0, 0.109, 0.25], ["Pd", "4c", 0, 0.8371, 0.25], ["Np", "8f", 0, 0.3657, 0.0653], ["S", "4a", 0, 0, 0], ["S", "4c", 0, 0.4294, 0.25], ["S", "8f", 0, 0.2621, 0.604]], "relaxed_in": "r²SCAN", "starting_structure": "a calculated one from the Alexandria database"}, "values": {"sites": {"Rb": {"Vzz_1e21_V_per_m2": -2.0, "asymmetry": 0.33, "Vzz_axis": "along b", "isotope": "87Rb", "quadrupole_coupling_size_MHz": 6.47, "highest_NQR_line_MHz": 3.29}, "Pd": {"Vzz_1e21_V_per_m2": null}, "Np": {"Vzz_1e21_V_per_m2": null}, "S1": {"Vzz_1e21_V_per_m2": -1.98, "asymmetry": 0.62, "isotope": "33S", "quadrupole_coupling_size_MHz": 3.32, "highest_NQR_line_MHz": 1.76}, "S2": {"Vzz_1e21_V_per_m2": 4.87, "asymmetry": 0.35, "isotope": "33S", "quadrupole_coupling_size_MHz": 8.17, "highest_NQR_line_MHz": 4.17}, "S3": {"Vzz_1e21_V_per_m2": 4.85, "asymmetry": 0.08, "isotope": "33S", "quadrupole_coupling_size_MHz": 8.14, "highest_NQR_line_MHz": 4.08}}}, "ground_state": {"method": "r²SCAN", "program": "dft", "energy_above_hull_meV_per_atom": 7, "magnetic_order": "ferromagnetic", "kind_of_order_is_decided_in_this_method": false}, "notes_on_the_results": {"notes": ["In 10²¹ V/m², Vzz comes out as +5.43 (asymmetry 0.77) at Pd. That isn't given as a value, since it's what is left of large parts that cancel, on which our codes have disagreed.", "In 10²¹ V/m², Vzz comes out as +11.1 (asymmetry 0.11) at Np. That isn't given as a value, since the f shell may be partly filled, and this calculation can't be relied on for which of its orbitals are filled.", "At S1, S2 and S3, a coarser mesh of k-points may change the gradient by up to a quarter, or by 0.04 × 10²¹ V/m² where it is small.", "The remaining notes are on the crystal's structure and ground state.", "The magnetic order is undecided, since the states that were compared may fill their orbitals differently."]}, "run_times": {"this_property": ["r²SCAN single point with electric field gradients, with its SCF unconverged (16 atoms, 576 k-points, spin-polarised): 9.3 min on 16 vCPUs (Intel Xeon).", "r²SCAN single point with electric field gradients, 2 runs (16 atoms, spin-polarised): 8.1 min (576 k-points) and 11 min (240 k-points) on 16 vCPUs (Intel Xeon).", "Together these used 7.5 vCPU-hours."]}}